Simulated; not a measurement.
{"formula": "FePt5Ag2", "space_group": "I4/mmm", "property": "magnetic moments under pressure", "method": {"name": "r²SCAN, from cells of slightly less and more volume with the shape and atoms relaxed, at 0 K", "program": "dft", "known_error": "In our tests of r²SCAN on three strongly magnetic metals, the net moment's fall with pressure was within 12% of the measured one in two of them, but three times too small in YFe₂, and in 29 crystals whose d ln m/d ln V was 1 or more, another meta-GGA found no magnetic order in half, and typically differed by a factor of two in the rest."}, "notes": ["The values leave out spin–orbit coupling.", "The remaining notes are on the crystal's structure and ground state.", "r²SCAN puts the magnetic metals Cr, Fe and Co too low in energy beside many of their compounds, so one that has been made can seem unstable, most of all where that element is among its competing phases.", "r²SCAN can give a metal moments that are too large, or that the real one lacks, and can choose the wrong order."], "values": {"log_moment_slope_with_log_volume": 0.25, "hydrostatic_bulk_modulus_GPa": 198}, "structure": {"cell": {"a": 3.953, "c": 15.793}, "sites": [["Fe", "2a", 0, 0, 0], ["Pt", "2b", 0, 0, 0.5], ["Pt", "8g", 0, 0.5, 0.1169], ["Ag", "4e", 0, 0, 0.2505]], "relaxed_in": "r²SCAN", "starting_structure": "a calculated one from the Alexandria database"}, "ground_state": {"method": "r²SCAN", "program": "dft", "energy_above_hull_meV_per_atom": 41, "magnetic_order": "ferromagnetic"}, "notes_on_the_results": {"notes": ["With 2% less and more volume (steps of 0.02 in ln V), and the shape and atoms relaxed, in the same magnetic order, the pressure changes by +4.20 and −3.74 GPa, which is a bulk modulus of 198 GPa. Each 1% of volume changes a by 0.32% and c by 0.37%.", "The integral of the spin density's size, which is 0.71 μB per atom, changes by −0.51% when squeezed and by +0.48% when stretched, so d ln m/d ln V is 0.25. The net moment changes by −0.020 and +0.018 μB per formula unit."]}, "run_times": {"this_property": ["r²SCAN relaxation in a fixed cell, 5 runs (8 atoms, 800 k-points, spin-polarised): from 11 s (2 steps) to 43 s (3 steps) on 16 vCPUs, summing to 1.8 min."]}}